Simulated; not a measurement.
{"formula": "Mg2Rh5ZnAs2", "space_group": "P4/mbm", "property": "Bader charges", "method": {"name": "r²SCAN, with Bader's analysis of the density", "program": "our DFT code", "known_error": "In our tests on over 100 crystals, our DFT code's and VASP's mean charges of an element differed by 0.01 e in the median, and by about 0.3 e at most, in perchlorates, where our DFT code's match a calculation with all the electrons."}, "notes": ["Sites are numbered by element in the order of the structure's list, and are given only where an element's atoms differ by 0.05 e or more.", "A Bader charge is not an oxidation state: in a salt it's usually smaller, and in an alloy it also counts how the atoms share the space.", "Our own script averages the atoms' charges, and gives any maximum of the density on a bond between two like atoms of a non-metal or metalloid to those atoms.", "Electrons between the atoms, as in an electride, count as an atom's unless the density has a maximum there."], "values": {"mean_charges_e": {"Mg": 1.65, "Rh": -0.63, "Zn": 0.29, "As": -0.22}, "charges_of_unlike_sites_e": {"Rh1": -0.73, "Rh2": -0.61}, "mean_basin_volumes_Å3": {"Mg": 5.8, "Rh": 19.4, "Zn": 12.8, "As": 15.3}}, "structure": {"cell": {"a": 9.398, "c": 3.442}, "sites": [["Mg", "4g", 0.1696, 0.6696, 0], ["Rh", "2c", 0, 0.5, 0.5], ["Rh", "8j", 0.072, 0.2019, 0.5], ["Zn", "2a", 0, 0, 0], ["As", "4g", 0.368, 0.868, 0]], "relaxed_in": "r²SCAN", "starting_structure": "a calculated one from the Alexandria database"}, "ground_state": {"method": "r²SCAN", "program": "our DFT code", "energy_above_hull_meV_per_atom": 79, "magnetic_order": "none"}, "run_times": {"this_property": ["Our DFT code, r²SCAN single point with Bader charges (20 atoms, 288 k-points): 24 s on 16 vCPUs (Intel Xeon)."]}}